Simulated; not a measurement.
{"formula": "C3H11ClNOP", "space_group": "P-1", "property": "Bader charges", "method": {"name": "r²SCAN+rVV10, with Bader's analysis of the density", "program": "our DFT code", "known_error": "In our tests on over 100 crystals, our DFT code's and VASP's mean charges of an element differed by 0.01 e in the median, and by about 0.3 e at most, in perchlorates, where our DFT code's match a calculation with all the electrons."}, "notes": ["Sites are numbered by element in the order of the structure's list, and are given only where an element's atoms differ by 0.05 e or more.", "A Bader charge is not an oxidation state: in a salt it's usually smaller, and in an alloy it also counts how the atoms share the space.", "Our own script averages the atoms' charges, and gives any maximum of the density on a bond between two like atoms of a non-metal or metalloid to those atoms.", "The remaining notes are on the crystal's structure and ground state.", "In a crystal of molecules, the gap in r²SCAN+rVV10 was typically 35 to 45% narrower than by G₀W₀ in our tests."], "values": {"mean_charges_e": {"C": -0.65, "H": 0.2, "P": 3.22, "O": -1.53, "N": -1.18, "Cl": -0.78}, "charges_of_unlike_sites_e": {"C1": -0.79, "C2": -0.78, "C3": -0.37, "H1": 0.48, "H2": 0.08, "H3": 0.08, "H4": 0.54, "H5": 0.08, "H6": 0.07, "H7": 0.08, "H8": 0.08, "H9": 0.49, "H10": 0.11, "H11": 0.12}, "mean_basin_volumes_Å3": {"C": 12.0, "H": 5.3, "P": 5.0, "O": 20.5, "N": 13.4, "Cl": 36.0}}, "structure": {"cell": {"a": 5.322, "b": 7.568, "c": 8.68, "alpha": 84, "beta": 87.79, "gamma": 88.38}, "sites": [["C", "2i", 0.1569, 0.2961, 0.1062], ["C", "2i", 0.1676, 0.5372, 0.6733], ["C", "2i", 0.2629, 0.8875, 0.7387], ["H", "2i", 0.0205, 0.1081, 0.7773], ["H", "2i", 0.0237, 0.3363, 0.0156], ["H", "2i", 0.0271, 0.435, 0.6721], ["H", "2i", 0.1616, 0.1204, 0.6004], ["H", "2i", 0.2529, 0.1727, 0.0801], ["H", "2i", 0.2683, 0.5556, 0.561], ["H", "2i", 0.295, 0.3994, 0.1103], ["H", "2i", 0.3018, 0.4951, 0.763], ["H", "2i", 0.333, 0.1492, 0.7565], ["H", "2i", 0.3281, 0.8547, 0.8566], ["H", "2i", 0.4199, 0.8659, 0.6573], ["P", "2i", 0.0071, 0.7403, 0.7101], ["O", "2i", 0.1632, 0.1856, 0.4161], ["N", "2i", 0.187, 0.0778, 0.718], ["Cl", "2i", 0.3298, 0.7738, 0.1592]], "relaxed_in": "r²SCAN+rVV10", "starting_structure": "a measured one from the Crystallography Open Database"}, "ground_state": {"method": "r²SCAN+rVV10", "program": "our DFT code", "energy_above_hull_meV_per_atom": 55, "magnetic_order": "none"}, "notes_on_the_results": {"notes": ["The basins leave out 2% of the cell, where the density is under 0.001 electrons per bohr³."]}, "run_times": {"this_property": ["Our DFT code, r²SCAN+rVV10 single point with Bader charges (36 atoms, 120 k-points): 22 s on 16 vCPUs (AMD EPYC)."]}}